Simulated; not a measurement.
{"material": "amorphous Ge₃₇Sb₂₄S₃₉", "nominal_atomic_percent": {"Ge": 37.0, "S": 39.0, "Sb": 24.0}, "how_its_cells_were_made": "A learned potential (a NEP) cooled 6 melts of about 100 atoms (starting temperature 1200 K) at 0.7 K/ps, under 0.3 GPa, and another, PET-MAD, annealed them. VASP, in r²SCAN+rVV10 without spin, then relaxed each glass's atoms and volume at 0 K. The melts were cooled under a load, which was chosen to bring six trial glasses near their measured densities. So fast a quench leaves more disorder than a real glass has, and the composition may really crystallise or unmix.", "cell": "Number 5 of 6. One cell's values scatter about the glass's.", "atoms_in_the_cell": {"Ge": 37, "S": 39, "Sb": 24}, "structure": {"method": "A learned potential's quench, last relaxed in r²SCAN+rVV10 by our DFT code.", "cubic_cell_side_angstrom": 13.804, "positions_angstrom": {"Ge": [[12.99, 6.62, 2.51], [13.27, 12.93, 5.63], [12.83, 10.96, 13.11], [4.45, 11.77, 10.37], [9.95, 12.86, 4.07], [7.31, 0.34, 0.35], [1.27, 11.92, 8.87], [4.58, 2.92, 13.72], [9.46, 7.98, 6.79], [3.95, 5.73, 12.28], [1.7, 6.3, 5.6], [7.31, 1.49, 6.19], [5.38, 9.86, 0.73], [9.72, 5.9, 3.52], [7.16, 12.43, 12.33], [0.71, 7.85, 3.96], [3.34, 1.24, 1.36], [0.21, 5.41, 7.3], [12.29, 9.23, 11.3], [1.34, 13.43, 13.02], [13.49, 3.39, 1.42], [9.07, 10.11, 10.36], [2.96, 4.13, 5.44], [6.53, 0.14, 2.67], [2.75, 5.55, 2.06], [8.31, 4.55, 5.95], [8.77, 8.99, 2.1], [7.71, 6.68, 13.26], [9.3, 8.33, 12.25], [13.46, 6.27, 10.35], [0.93, 1.34, 2.18], [13.33, 11.23, 3.89], [10.34, 11.77, 0.33], [5.92, 9.07, 6.43], [4.44, 9.25, 11.41], [7.83, 11.53, 8.25], [4.69, 12.23, 6.53]], "S": [[11.27, 11.38, 2.89], [3.31, 3.65, 3.26], [0.77, 1.57, 12.07], [6.21, 6.3, 11.66], [5.55, 10.67, 8.38], [13.32, 4.55, 3.36], [8.07, 6.72, 4.92], [9.31, 12.08, 11.73], [4.3, 0.16, 3.09], [4.91, 10.54, 4.98], [13.8, 9.5, 0.81], [10.37, 8.62, 0.41], [10.47, 4.42, 5.02], [12.59, 6.96, 8.16], [2.5, 8.92, 3.25], [6.72, 2.38, 13.33], [11.2, 7.54, 3.48], [8.21, 9.99, 6.43], [1.0, 11.61, 11.86], [3.09, 13.23, 9.35], [13.77, 13.38, 1.04], [8.08, 7.35, 8.55], [6.76, 7.87, 1.18], [4.69, 5.08, 0.72], [3.52, 8.96, 13.44], [8.17, 11.15, 1.24], [6.97, 13.01, 6.16], [13.56, 13.78, 8.92], [1.69, 5.09, 9.1], [13.27, 9.32, 5.17], [6.49, 10.2, 12.38], [3.78, 3.39, 11.73], [3.47, 13.41, 13.57], [11.29, 10.3, 9.6], [11.12, 7.22, 11.28], [6.13, 13.31, 10.55], [0.62, 8.45, 10.55], [1.18, 4.68, 0.23], [1.44, 12.25, 6.52]], "Sb": [[7.28, 3.49, 9.95], [5.47, 2.39, 7.95], [0.24, 9.2, 8.08], [2.86, 8.25, 7.03], [5.21, 4.95, 6.69], [2.46, 1.52, 6.1], [9.3, 1.46, 9.71], [12.52, 0.61, 11.13], [9.13, 5.12, 8.54], [1.38, 2.02, 8.73], [8.85, 4.69, 1.2], [1.56, 10.87, 2.1], [7.46, 2.43, 3.65], [13.73, 1.58, 4.7], [9.93, 0.73, 0.37], [11.38, 4.07, 13.61], [9.89, 1.59, 6.94], [10.75, 12.64, 6.62], [13.1, 6.41, 13.64], [12.79, 3.06, 7.51], [3.87, 6.33, 8.9], [10.2, 1.58, 3.09], [11.58, 3.23, 10.2], [7.56, 11.7, 3.68]]}}, "density": {"method": "The volume that VASP's r²SCAN+rVV10 gave after the learned potential's quench.", "known_error": "It was about 4% under the measured density in 32 chalcogenide glasses and films.", "g_per_cm3": 4.33}, "thermal_conductivity": {"method": "Calculated by the harmonic theory of Allen and Feldman, in r²SCAN+rVV10 without spin, by our plane-wave PAW DFT code. That relaxed the cell's atoms again at its volume, to 0.003 eV/Å, and found its force constants by perturbation theory, at 300 eV and Γ. They were interpolated to 4×4×4 wavevectors. The long-ranged forces of the Born charges are left out in this cell, where the filled and empty levels at that k-point, which may be a defect's, lie within 0.5 eV, and the levels there are smeared by 0.05 eV. A mode's diffusivity sums its couplings to the others by the heat flux, and we gave that sum's delta function a Gaussian's standard deviation of 0.49 meV, which is four spacings of the lower half of the modes. The modes have Bose–Einstein statistics, and the structure is frozen at every temperature. Anharmonicity, the long free paths of sound waves, any electrons' heat and a film's interfaces are left out.", "known_error": "It usually reads low, and it failed its check on changes. For about 35 chalcogenide glasses and films at room temperature, it gave a median of about 0.75 of the measured value, and 0.6 to 1.15 for eight in ten. Most bulk selenides read about 0.7, as did Ge₂Sb₂Te₅, the best-measured film, while one laboratory's films and two Te-rich glasses mostly read high. It followed the changes among bulk Ge–Ga–Se glasses, but among like tellurides it did worse than assuming none. Other temperatures are unchecked, and many such glasses soften or crystallise below 600 K.", "at_300_k_w_per_m_k": 0.176, "along_x_y_and_z_at_300_k_w_per_m_k": [0.18, 0.174, 0.174], "by_temperature_w_per_m_k": {"100 K": 0.152, "150 K": 0.165, "200 K": 0.171, "250 K": 0.174, "300 K": 0.176, "400 K": 0.178, "500 K": 0.179, "600 K": 0.179}}, "run_times": ["r²SCAN+rVV10 relaxation, perturbation theory and Allen–Feldman sums in our DFT code (100 atoms): 619 s on 16 vCPUs (AMD EPYC)."]}